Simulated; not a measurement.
{"material": "A free film of polar orthorhombic (Pca2₁) HfO2 with (111) faces, 8 layers of cations thick, at its crystal's own lattice, with 4 × (H2O taken up) on each face of the cell, with 1 × (H⁺ taken off on the polarisation's positive face and H⁺ added on its negative one) in the cell", "series": ["A free film of polar orthorhombic (Pca2₁) HfO2 with (111) faces, at its crystal's own lattice, with 4 × (H2O taken up) on each face of the cell, with 1 × (H⁺ taken off on the polarisation's positive face and H⁺ added on its negative one) in the cell. What changes is the thickness.", "A free film of a compound in the phase polar orthorhombic (Pca2₁) with (111) faces, 8 layers of cations thick, at its crystal's own lattice, with 4 × (H2O taken up) on each face of the cell, with 1 × (H⁺ taken off on the polarisation's positive face and H⁺ added on its negative one) in the cell. What changes is the compound.", "A free film of polar orthorhombic (Pca2₁) HfO2 with (111) faces, 8 layers of cations thick, at its crystal's own lattice, with 4 × (H2O taken up) on each face of the cell. What changes is what cancels the polarisation's bound charge."], "method": "Plane-wave PAW DFT in VASP 6.6.1, with static nuclei and a 600 eV cutoff, on a neutral periodic film of Hf32O72H16 with 14 Å of vacuum and a dipole correction. It was cut from the crystal's r²SCAN+rVV10 structure (indexed on a cell of 5.225, 5.015 and 5.038 Å at 90.0°, 90.0° and 90.0°), with a face of 7.108 × 7.242 Å at 60.8°. Energies are on a 1×2 k-mesh that is shifted off Γ. Levels are on a 2×2 one with Γ, which can miss a band's edge, and so are HSE06's energies, as differences from r²SCAN+rVV10's. One-shot HSE06 is HSE06's energy and levels on r²SCAN+rVV10's orbitals, without self-consistency. There is no vibrational energy, substrate or electrode. The learned potential PET-MAD, with an electrostatic term of ours, relaxed 1474 arrangements of a face on 1 cut of the crystal, with the inside held, and then 48 whole films. It also relaxed 7 starts made from the forms that like films take at another thickness or strain, in a smaller cell or in a like compound. With steps from PET-MAD, r²SCAN+rVV10 relaxed 4 structures, and this is the lowest that keeps the phase. The others ended +0.09, +0.10 and +0.11 eV from it. No larger cell was searched, and no other phase unless this film or a like one fell into it. Every atom was free, with no symmetry. The other functionals' values are single points on that structure and on its crystal's. By our own marks, a film keeps its phase if at most a twentieth of its middle layers' bonds break, as few are new, and as vectors they lie within 0.35 Å of the crystal's on average. A bond that moves by over 1.2 Å counts as broken.", "known_errors": ["We have no measured energy for this sort of ending.", "The crystals' ionisation energies in HSE06, one-shot or self-consistent, against 9 from photoemission on oxides and GaN: 7% off on average (our mark is 10%), and 3 are too large in size; the changes between them are 71% off (mark 50%), and 24 of 27 go the right way. This missed our marks.", "A search with twice the effort, from another seed, found a lower form, by over 0.02 J/m², in 3 of 34 films with an ending or moved ions that keep their phase. The largest gain was 0.09 J/m², or 8% of their mean surface energy.", "The records give the forms so found, but a film with no such start may have missed as much.", "With hydrogen on the faces, the levels depend on which of several nearly tied arrangements is lowest. In 33 of our first 94 watered films with several forms, those within 0.1 eV of each other differed by over 0.5 eV in the vacuum's step, and by up to 1.9 eV, or 30% of an ionisation energy.", "In PBEsol, Quantum ESPRESSO's energies for each area differ from VASP's by 1.1% on average, in 82 of our bare films.", "On average over the 348 of our bare HfO2 films that had both, one-shot HSE06 differs from self-consistent HSE06 by 0.3% in the energy for each area, +0.05 eV (+0.6%) in the ionisation energy and +0.13 eV (+2.5%) in the gap.", "Another code, our DFT code, with its own PAW files, puts the polar, antipolar and tetragonal crystals' r²SCAN+rVV10 energies over the monoclinic's within 2.1 meV per cation of VASP's, and within 3.5%."], "doubts": ["Some of these results are doubtful; see the notes after them."], "thickness_at_the_crystal's_density_nm": 2.35, "r²SCAN+rVV10_phase": "Of the 137 bonds that its middle has as cut, it has broken 0, and it has made 0 new. As vectors they lie 0.02 Å from the crystal's. The coordination there is 6.8. So it keeps its phase.", "energies": {"about": "The film's energy over that of its crystal and the gases, for the area of its two faces, so it's their mean. The cell takes up 8 H2O, as free molecules at 0 K.", "surface_energy_J_per_m2": {"r²SCAN+rVV10": -0.293, "r²SCAN": -0.33, "PBEsol": -0.414, "LDA": -0.746, "one-shot HSE06": -0.199}, "the_compound's_usual_phase": "monoclinic (P2₁/c)", "the_film's_energy_over_that_phase's_crystal_and_the_gases_meV_per_cation": {"r²SCAN+rVV10": -6.5, "r²SCAN": 3.8, "PBEsol": -12.5, "LDA": -82.1, "one-shot HSE06": 37.1}, "its_own_crystal's_part_of_that_meV_per_cation": {"r²SCAN+rVV10": 44.8, "r²SCAN": 61.7, "PBEsol": 60.0, "LDA": 48.6, "one-shot HSE06": 71.9}, "coverage": "8.91 × (H2O taken up) per nm²", "energy_of_the_change_from_the_bare_film_eV": {"for": "the whole cell", "r²SCAN+rVV10": -12.19, "r²SCAN": -10.881, "PBEsol": -10.91, "LDA": -14.196, "one-shot HSE06": -9.264, "methods_agree_on_the_sign": "yes"}}, "r²SCAN+rVV10_stress": {"about": "The film's stress beyond its crystal's, as the mean of its two faces. It's positive where a face would shrink, and x is along the cell's first axis.", "surface_stress_N_per_m": {"xx": 0.84, "yy": 0.81, "xy": 0.03}}, "r²SCAN+rVV10_polarisation": {"the_crystal's_bound_charge_by_formal_charges": "0.91 e on each face of the cell (33 μC/cm²), positive on the bottom", "opposite_charge_of_the_moved_ions_e": 1, "cations'_mean_shift_against_the_anions_along_x_y_and_the_normal_A": {"in_the_crystal": [0.204, -0.114, -0.168], "in_the_film's_middle": [0.203, -0.115, -0.18]}, "about_that_shift": "The film's is the crystal's, plus the mean change in each middle cation's offset from the centre of the 8 anions that are its nearest in the unstrained crystal.", "that_shift_in_the_middle_along_the_crystal's_as_percent_of_it": 103}, "levels_eV": {"the_top's_vacuum_over_the_bottom's": {"r²SCAN+rVV10": -1.19, "r²SCAN": -1.19, "PBEsol": -1.11, "LDA": -1.09}, "about_the_edges": "Against the vacuum beside each face. The film's own edges are its last filled and first empty levels, wherever in the film they lie. The crystal's edges are those of the bulk, placed by the mean potential at the middle layers' cations, so they leave out surface states and confinement.", "the_film's_own_edges": {"r²SCAN+rVV10": {"top": {"ionisation_energy": 4.96, "electron_affinity": 0.49}, "bottom": {"ionisation_energy": 6.16, "electron_affinity": 1.68}, "gap": 4.48}, "one-shot HSE06": {"top": {"ionisation_energy": 5.75, "electron_affinity": 0.55}, "bottom": {"ionisation_energy": 6.94, "electron_affinity": 1.74}, "gap": 5.2}}, "the_crystal's_edges": {"r²SCAN+rVV10": {"top": {"ionisation_energy": 5.14, "electron_affinity": 0.16}, "bottom": {"ionisation_energy": 6.33, "electron_affinity": 1.35}, "gap": 4.98}, "one-shot HSE06": {"top": {"ionisation_energy": 5.89, "electron_affinity": -0.34}, "bottom": {"ionisation_energy": 7.08, "electron_affinity": 0.85}, "gap": 6.23}}, "change_in_the_crystal's_ionisation_energy_from_the_bare_film_as_the_faces'_mean": {"r²SCAN+rVV10": -1.68, "one-shot HSE06": -1.67, "methods_agree_on_the_sign": "yes"}}, "r²SCAN+rVV10_structure": {"about": "Coordinations are Hoppe's effective ones, with their weighted bond lengths. An anion's charge is Bader's, with its hydrogens'. A face's anions are those down to 1.2 Å under its outer layer of cations.", "space_group_within_0.05_A": "P1", "its_cut_leaves_two_like_faces": false, "the_crystal": {"coordination": 6.8, "bond_A": 2.131, "bader_charge_e": 2.67, "anions": ["4 O on 3 cations at 2.10 Å, -1.32 e", "4 O on 4 cations at 2.17 Å, -1.34 e"]}, "layers_of_cations_from_the_top": {"coordination": [6.7, 6.8, 6.8, 6.8, 6.8, 6.8, 6.8, 6.8], "bond_A": [2.131, 2.13, 2.131, 2.131, 2.131, 2.131, 2.13, 2.137], "bader_charge_e": [2.66, 2.66, 2.66, 2.66, 2.66, 2.66, 2.66, 2.66]}, "spacings_between_them_A": [2.93, 2.938, 2.939, 2.938, 2.938, 2.938, 2.942], "their_changes_from_the_crystal's_percent": [-0.3, 0.0, 0.0, 0.0, 0.0, 0.0, 0.1], "each_face's_anions_and_any_foreign_ones_inside": {"top": ["4 O on 3 cations at 2.11 Å, -1.32 e", "2 O on 4 cations at 2.16 Å, -1.33 e", "1 OH on 1 cation at 2.16 Å, -0.69 e", "2 OH on 2 cations at 2.19 Å, -0.70 e", "1 OH2 on 0 cations, -0.02 e", "2 OH2 on 1 cation at 2.32 Å, +0.01 e"], "bottom": ["4 O on 3 cations at 2.12 Å, -1.31 e", "2 O on 4 cations at 2.16 Å, -1.33 e", "2 OH on 1 cation at 2.10 Å, -0.68 e", "1 OH on 2 cations at 2.17 Å, -0.69 e", "2 OH2 on 1 cation at 2.28 Å, -0.01 e"]}, "cell_A": [[7.108, 0.0, 0.0], [3.538, 6.319, 0.0], [0.0, 0.0, 41.8]], "fractional_positions": {"H": "0.7262 0.3588 0.8329; 0.6308 0.3762 0.7972; 0.9547 0.0936 0.7962; 0.8459 0.4910 0.7899; 0.1899 0.9791 0.7835; 0.3220 0.5350 0.7819; 0.8304 0.7035 0.7735; 0.3345 0.2700 0.7674; 0.6773 0.0627 0.7651; 0.0495 0.0729 0.1885; 0.6036 0.4430 0.1842; 0.8518 0.4991 0.1801; 0.4351 0.7670 0.1798; 0.0655 0.5232 0.1792; 0.5514 0.2696 0.1703; 0.0111 0.8032 0.1671", "O": "0.7685 0.3369 0.8109; 0.0634 0.9619 0.7858; 0.9132 0.5483 0.7752; 0.4593 0.4212 0.7748; 0.2765 0.1924 0.7554; 0.7378 0.9357 0.7521; 0.3418 0.8056 0.7410; 0.8200 0.2689 0.7382; 0.1490 0.6023 0.7293; 0.6962 0.6384 0.7129; 0.1555 0.1189 0.7033; 0.5203 0.2189 0.7031; 0.9397 0.8993 0.6851; 0.4184 0.5997 0.6776; 0.0102 0.4857 0.6743; 0.4908 0.9409 0.6697; 0.8232 0.2832 0.6589; 0.3504 0.3115 0.6415; 0.8156 0.8056 0.6342; 0.1910 0.8990 0.6324; 0.6045 0.5809 0.6136; 0.0715 0.2885 0.6070; 0.6706 0.1723 0.6045; 0.1537 0.6250 0.6009; 0.4813 0.9685 0.5894; 0.0108 0.9931 0.5714; 0.4735 0.4874 0.5635; 0.8517 0.5847 0.5620; 0.2624 0.2637 0.5435; 0.7301 0.9737 0.5373; 0.3310 0.8553 0.5342; 0.8132 0.3092 0.5303; 0.1418 0.6519 0.5188; 0.6708 0.6774 0.5011; 0.1336 0.1702 0.4932; 0.5112 0.2682 0.4917; 0.9216 0.9472 0.4733; 0.3901 0.6573 0.4669; 0.9909 0.5387 0.4639; 0.4731 0.9929 0.4600; 0.8012 0.3357 0.4486; 0.3307 0.3612 0.4308; 0.7936 0.8539 0.4229; 0.1709 0.9518 0.4214; 0.5807 0.6306 0.4030; 0.0495 0.3415 0.3966; 0.6507 0.2222 0.3936; 0.1331 0.6765 0.3897; 0.4615 0.0191 0.3782; 0.9907 0.0449 0.3606; 0.4536 0.5377 0.3523; 0.8294 0.6363 0.3513; 0.2411 0.3144 0.3329; 0.7121 0.0214 0.3263; 0.3103 0.9063 0.3231; 0.7929 0.3605 0.3194; 0.1221 0.7021 0.3083; 0.6499 0.7284 0.2896; 0.1128 0.2262 0.2827; 0.4960 0.3145 0.2812; 0.9090 0.9971 0.2623; 0.3618 0.7156 0.2550; 0.9733 0.5883 0.2533; 0.4457 0.0420 0.2494; 0.7786 0.3898 0.2372; 0.3145 0.4022 0.2214; 0.7721 0.9000 0.2134; 0.1280 0.0213 0.2083; 0.5612 0.6655 0.1912; 0.0054 0.4227 0.1852; 0.6594 0.2823 0.1825; 0.1333 0.6888 0.1775", "Hf": "0.0220 0.9400 0.7295; 0.0103 0.4158 0.7255; 0.4995 0.4858 0.7254; 0.4826 0.9653 0.7200; 0.6854 0.6173 0.6583; 0.6700 0.1104 0.6566; 0.1618 0.1642 0.6531; 0.1510 0.6523 0.6521; 0.3450 0.3030 0.5882; 0.3317 0.7912 0.5858; 0.8216 0.8475 0.5840; 0.8097 0.3357 0.5810; 0.0041 0.9858 0.5181; 0.9923 0.4747 0.5155; 0.4816 0.5315 0.5133; 0.4699 0.0197 0.5109; 0.6641 0.6697 0.4477; 0.6519 0.1583 0.4453; 0.1413 0.2149 0.4430; 0.1298 0.7034 0.4406; 0.3241 0.3537 0.3775; 0.3121 0.8415 0.3747; 0.8020 0.8991 0.3730; 0.7889 0.3867 0.3702; 0.9830 0.0371 0.3069; 0.9700 0.5283 0.3053; 0.4590 0.5832 0.3016; 0.4496 0.0705 0.3004; 0.6453 0.7227 0.2367; 0.6367 0.1986 0.2344; 0.1232 0.2744 0.2341; 0.1112 0.7421 0.2274"}}, "notes_on_the_results": {"doubts": ["The first empty level of the film lies so near the vacuum's that it may be a state of the vacuum.", "Some of its molecules are on no cation, and can turn at little cost, so its levels and the vacuum's step are those of just one of many nearly tied arrangements."]}, "run_times": ["a search of the faces with the learned potential PET-MAD, 5 runs (96 to 120 atoms): 299 to 1,677 s each on 16 vCPUs (AMD EPYC, Intel Xeon).", "relaxations with the learned potential PET-MAD, 3 runs (96 to 120 atoms): 70 to 148 s each on 8 vCPUs (AMD EPYC).", "a film's PBEsol single point in Quantum ESPRESSO (96 atoms): 1,686 s on 32 vCPUs (AMD EPYC).", "a crystal's PBEsol single point in Quantum ESPRESSO (12 atoms): 82 s on 8 vCPUs (AMD EPYC)."]}